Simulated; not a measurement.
{"formula": "V5SiC2", "space_group": "I4/mcm", "property": "relaxed structure and formation energy", "method": {"name": "r²SCAN", "program": "dft", "known_error": "On alloys and other crystals with few anions or none in our tests, it missed measured formation enthalpies by 0.05 eV per atom and volumes by 1.5% on average. Its competing phases and elements may have used any of our builds. Put on one zero, their energies agreed within 0.13 meV per atom in nine of ten, but about one magnetic run in fifty ended in another state."}, "notes": ["A learned potential took the relaxation's first steps, and DFT finished it. No distortion of lower symmetry was looked for, except any that an order of spins or orbitals brings, so the crystal may be unstable against one.", "The hull is built from a list of measured and predicted phases of these elements, in the same method. Most of those were relaxed by a learned potential and then loosely by DFT, which in a few left the potential's cell as it was.", "In our tests the cohesive energies of 22 transition metals missed by 0.4 eV per atom on average, and a compound carries its elements' errors in proportion.", "The states at the Fermi level are averaged over about 0.1 eV.", "A label such as V1 counts that element's sites, in the structure's order.", "The formation energy is relative to bcc V, diamond Si and graphite.", "Our list of phases has no other structure of this formula, so none was compared."], "values": {"formation_energy_eV_per_atom": -0.609, "energy_above_hull_meV_per_atom": 16, "cohesive_energy_eV_per_atom": 6.02, "band_gap_eV": 0.0, "states_at_fermi_level_per_eV_per_atom": 0.39, "unenhanced_sommerfeld_coefficient_mJ_per_K2_per_mol_of_atoms": 0.92, "density_g_per_cm3": 6.01, "volume_Å3_per_atom": 10.6, "magnetic_order": "none", "dimensions_of_bonding": 3, "is_polar": false, "nearest_neighbours_Å": {"V–C": 2.11, "V–Si": 2.47}, "neighbours": {"V1": "4 C at 2.18 Å, 8 V at 2.56 Å and 2 Si at 2.61 Å", "V2": "3 C (1 at 2.11 and 2 at 2.22 Å), 2 Si at 2.47 Å and 11 V at 2.52 to 3.04 Å", "Si": "10 V (8 at 2.47 and 2 at 2.61 Å)", "C": "8 V (2 at 2.11, 2 at 2.18 and 4 at 2.22 Å)"}, "lowest_mixture_of_other_formulas": [{"formula": "V3SiC", "space_group": "Pnma", "share_of_atoms": 0.625, "formation_energy_eV_per_atom": -0.657, "structure_is_by_analogy": true}, {"formula": "V2C", "space_group": "Pnma", "share_of_atoms": 0.375, "formation_energy_eV_per_atom": -0.572, "structure_is_by_analogy": true}], "energy_above_that_mixture_meV_per_atom": 16}, "structure": {"cell": {"a": 5.7, "c": 10.436}, "sites": [["V", "4c", 0, 0, 0], ["V", "16l", 0.1565, 0.6565, 0.1333], ["Si", "4a", 0, 0, 0.25], ["C", "8h", 0.3537, 0.8537, 0]], "relaxed_in": "r²SCAN", "before_relaxation": {"source": "a calculated one from the Open Quantum Materials Database", "space_group": "I4/mcm", "cell": {"a": 5.711, "c": 10.475}, "sites": [["V", "4c", 0, 0, 0], ["V", "16l", 0.156, 0.656, 0.133], ["Si", "4a", 0, 0, 0.25], ["C", "8h", 0.3544, 0.8544, 0]]}}, "notes_on_the_results": {"notes": ["Through its 4 C, V1 shares edges with 8 V, and corners with 12 V (V–C–V 135 to 137°). Through its 3 C, V2 shares a face with 1 V, edges with 4 V, and corners with 10 V (V–C–V 89 to 144°). That count leaves out Si.", "The V₂C in the mixture lies 9 meV per atom below a measured form, which is in space group Pbcn (COD 1533881).", "The relaxed crystal is itself among the listed phases, one from OQMD.", "No lower state came from starting with parallel or opposed spins."]}, "run_times": {"relaxation_and_ground_state": ["The learned potential PET-OMat, first guess at the structure, which DFT may not use (16 atoms): 13 s on 4 vCPUs (Intel Xeon).", "r²SCAN single point, 6 runs (16 atoms): from 9 s (200 k-points, light settings) to 19 s (600 k-points) on 4 vCPUs (AMD EPYC), summing to 80 s.", "r²SCAN single point, 5 runs (spin-polarised, light settings): from 7 s to 12 s (both of those: 16 atoms, 200 k-points) on 16 vCPUs, summing to 47 s.", "r²SCAN relaxation (16 atoms, 245 k-points, 6 steps): 8 s on 16 vCPUs (AMD EPYC).", "r²SCAN single point with band energies (16 atoms, 245 k-points, bands at 153 k-points): 9 s on 16 vCPUs (AMD EPYC).", "Together these used 23 vCPU-minutes."]}}